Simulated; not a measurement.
{"formula": "Ca4As2O", "space_group": "I4/mmm", "property": "effective masses", "method": {"name": "r²SCAN without spin–orbit coupling or phonons, as the bare bands' conductivity masses, averaged over each edge's carriers at 300 K", "program": "The DFT code and BoltzTraP2 26.3.1", "known_error": "In our tests against HSE06 with spin–orbit coupling, r²SCAN's mean masses were 8% off for the electrons of 12 semiconductors and 13% off for the holes of nine, which were mostly too light."}, "notes": ["A carrier's mass is the harmonic mean over directions.", "The distance to the next band is the least at one k-point, among the states within 0.1 eV of the edge.", "Coordinates of k are in the reciprocal axes of the conventional cell.", "The remaining notes are on the crystal's structure and ground state.", "The gap in r²SCAN is typically 20 to 30% too narrow, by our tests."], "values": {"electron_mass_mₑ": 0.32, "electron_masses_by_direction_mₑ": {"in the ab plane": 0.24, "along c": 1.1}, "electron_density_of_states_mass_mₑ": 0.38, "effective_density_of_conduction_states_at_300_K_per_cm3": 5.9e+18, "conduction_bottom_at": "zone-boundary point k = (0, 0, 1)", "distance_to_the_next_conduction_band_eV": 0.6, "hole_mass_mₑ": 0.76, "hole_masses_by_direction_mₑ": {"in the ab plane": 0.88, "along c": 0.59}, "hole_density_of_states_mass_mₑ": 1.1, "effective_density_of_valence_states_at_300_K_per_cm3": 3e+19, "valence_top_at": "Γ", "distance_to_the_next_valence_band_eV": 0.0}, "structure": {"cell": {"a": 4.535, "c": 15.385}, "sites": [["Ca", "4c", 0, 0.5, 0], ["Ca", "4e", 0, 0, 0.1713], ["As", "4e", 0, 0, 0.363], ["O", "2a", 0, 0, 0]], "relaxed_in": "r²SCAN", "starting_structure": "a calculated one from the Materials Project"}, "ground_state": {"method": "r²SCAN", "program": "dft", "energy_above_hull_meV_per_atom": 0, "magnetic_order": "none"}, "run_times": {"this_property": ["r²SCAN single point with band energies, 4 runs (7 atoms, 75 k-points): from 8 s (bands at 48 k-points) to 14 s (bands at 89 k-points) on 4 vCPUs, summing to 38 s.", "r²SCAN single point with band energies, 2 runs (7 atoms, 75 k-points, bands at 320 k-points): 6 to 8 s each on 16 vCPUs (AMD EPYC).", "BoltzTraP2, band interpolation and Boltzmann transport (7 atoms, 4 bands, 425 irreducible k-points): 12 s on 4 vCPUs (Intel Xeon).", "Together these used 7.1 vCPU-minutes."]}}